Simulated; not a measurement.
{"conductor": "Mo (bcc)", "boundary": "Σ11 (113)[1-10] symmetric tilt boundary", "disorientation_deg": 50.5, "guest": "Mg", "series": ["The resistance that guests add to the Σ11 (113)[1-10] symmetric tilt boundary of Mo (bcc)", "The resistance that Mg adds to conductors' grain boundaries"], "method": "Landauer transmission at zero bias between two semi-infinite perfect crystals, from plane-wave PAW DFT in our DFT code, in r²SCAN, PBEsol and LAK (the meta-GGA of Lebeda, Aschebrock and Kümmel), all on one structure. The junction's potential comes from a slab of 104 atoms, with about 15 Å or more of each crystal, k-points that span 38 Å or more, a Gaussian smearing of 0.1 eV and no search for lower electronic states. Each crystal's potential comes from a bulk run of its own. The plane waves fade out smoothly around 450 eV in r²SCAN, 300 eV in PBEsol and 570 eV in LAK. The conductance per area, G, is averaged over the electrons' energies at 300 K, with the atoms at rest, and is summed over 838 inequivalent k-points in r²SCAN, which the program refined. With G₁ and G₂ the perfect crystals' ballistic conductances, the specific resistance is 1/G − (1/G₁ + 1/G₂)/2, a formula that takes the arriving electrons' directions to be randomised. 1 fΩ m² is 10⁻¹⁵ Ω m². Those sizes and methods are of the cell with 3.04 guests per nm². The clean boundary has the same cutoffs, in its own repeat.", "structure_found_by": "The clean boundary is flat, ordered and at 0 K. 5,109 trials on interatomic potentials, ranked by the learned potential PET-MAD, proposed its forms. r²SCAN relaxed the best in a periodic bicrystal, whose boundaries are about 14 Å apart, and this is the lowest that ended soundly, or the simplest that ties with it. It was then set between two perfect crystals at r²SCAN's lattice, which were held at the offset of that bicrystal's grains, and r²SCAN relaxed the 19 Å between them again, in a slab with about 7 Å or more of each. At 1.01 guests per nm², a learned potential proposed the guest's sites, r²SCAN relaxed 7 of them, and the lowest sound one was taken. Each denser cell starts from that site in a smaller repeat, with no new search, so it needn't be the lowest form at its coverage, and whether it would form wasn't calculated. Every cell was relaxed as a bicrystal with guests at one of its two boundaries, whose grains could part and slide, and then between perfect crystals as the clean one was. The guests are an ordered array, and not a random one. The dilute guest had no moment over 0.1 μB, so no cell has spin.", "tests": "On 15 ordered grain boundaries in 11 conductors, 25 Å of each crystal in the slab changed the resistance by at most 0.5%. Relaxing a region about 10 Å thicker around each of those boundaries changed its resistance by at most 2%. As a second code, SIESTA with TBtrans repeated 200 of our smaller ordered boundaries in PBEsol, on the same structures and by the same formula. Of those, 95 had a guest, and 183 were drawn at random. It gave no result on 2 more. Our DFT code's whole resistance differed from SIESTA's by a median 1.3%, and by at most 20%. In seven null tests, in which the guest was the host's own atom in a shaken supercell, the resistance came within 1.5% of the clean boundary's, and our margin for a real change is twice that. Without the refined run, what the guests add in the main method moved by a median 0.2% of the clean boundary's resistance, and by at most 3%, in 51 cells of 19 cases. A null test at copper's coherent twin was then 3.6% off, so without that run the margin is 7% at a boundary that reflects under a tenth.", "lab_check": "We found no usable measurement of what a known amount of an impurity adds to a boundary's resistance. On elemental metals' clean boundaries this method missed its lab check, as in earlier studies, since real polycrystals resisted up to several times as much.", "the_dilute_site": {"about": "In r²SCAN, PBEsol and RPBE, on r²SCAN's structures, scaled to each method's lattice, at a fixed length and at 0 K. A negative energy favours the boundary over the guest's lowest site in the bulk. In 20 tests, twice the area moved such an energy by about 0.04 eV on average (3 to 6% of the mean size), and by 0.2 eV at most. The lab check above isn't of these energies.", "sort": "in place of Mo", "distance_from_the_boundary's_plane_A": 0.18, "segregation_energy_eV": {"r²SCAN": -1.16, "PBEsol": -1.1, "RPBE": -1.11}}, "by_coverage": [{"guests_per_nm2": 1.01, "guests'_spacing_along_their_rows_and_between_those_A": [10.0, 9.9], "doubts": ["Some of these results are doubtful; see the notes after them."], "results": {"r²SCAN": {"specific_resistance_fOhm_m2": 0.888, "conductance_per_fOhm_m2": 0.5854, "perfect_crystal's_ballistic_conductance_per_fOhm_m2": 1.22, "percent_of_channels_reflected": 52.0, "program's_estimate_of_the_k_sum's_error_in_the_conductance_percent": 0.9}, "PBEsol": {"specific_resistance_fOhm_m2": 0.848, "conductance_per_fOhm_m2": 0.609, "perfect_crystal's_ballistic_conductance_per_fOhm_m2": 1.26, "percent_of_channels_reflected": 51.7, "program's_estimate_of_the_k_sum's_error_in_the_conductance_percent": 0.9}, "LAK": {"specific_resistance_fOhm_m2": 0.934, "conductance_per_fOhm_m2": 0.5601, "perfect_crystal's_ballistic_conductance_per_fOhm_m2": 1.18, "percent_of_channels_reflected": 52.3, "program's_estimate_of_the_k_sum's_error_in_the_conductance_percent": 0.9}}, "clean_boundary's_specific_resistance_fOhm_m2": {"r²SCAN": 0.858, "PBEsol": 0.817, "LAK": 0.91}, "added_resistance_fOhm_m2": {"r²SCAN": 0.03, "PBEsol": 0.032, "LAK": 0.024}, "added_as_percent_of_the_clean": {"r²SCAN": 3, "PBEsol": 4, "LAK": 3}, "agreement": "The change is within our margin of 3% in some of the methods.", "in_r²SCAN": {"guest's_neighbours_within_1.25_times_its_shortest_bonds_A": {"Mo": [2.8, 3.03, 3.03, 3.05, 3.09, 3.17, 3.18, 3.18, 3.19, 3.2, 3.21, 3.26, 3.26, 3.28, 3.28]}, "widening_over_the_clean_boundary_A": 0.02, "grains'_slide_from_the_start_A": 0.09, "largest_change_in_a_distance_under_3.5_A_from_the_start_A": 0.15, "guest's_Bader_charge_e": 1.57}, "notes_on_the_results": {"doubts": ["In r²SCAN and PBEsol and LAK this cell or the clean one lacks the second, refined self-consistent run, so their difference is less sure.", "In the transmission's longer slab r²SCAN leaves a force of 0.15 eV/Å on a relaxed atom.", "An atom moved by 0.2 Å in the last relaxation, so this form differs from the bicrystal's."]}}, {"guests_per_nm2": 3.04, "guests'_spacing_along_their_rows_and_between_those_A": [4.5, 7.4], "doubts": ["Some of these results are doubtful; see the notes after them."], "results": {"r²SCAN": {"specific_resistance_fOhm_m2": 1.07, "conductance_per_fOhm_m2": 0.5307, "perfect_crystal's_ballistic_conductance_per_fOhm_m2": 1.22, "percent_of_channels_reflected": 56.5, "program's_estimate_of_the_k_sum's_error_in_the_conductance_percent": 0.8}, "PBEsol": {"specific_resistance_fOhm_m2": 0.998, "conductance_per_fOhm_m2": 0.5576, "perfect_crystal's_ballistic_conductance_per_fOhm_m2": 1.26, "percent_of_channels_reflected": 55.7, "program's_estimate_of_the_k_sum's_error_in_the_conductance_percent": 0.9}, "LAK": {"specific_resistance_fOhm_m2": 1.16, "conductance_per_fOhm_m2": 0.4983, "perfect_crystal's_ballistic_conductance_per_fOhm_m2": 1.18, "percent_of_channels_reflected": 57.6, "program's_estimate_of_the_k_sum's_error_in_the_conductance_percent": 0.8}}, "clean_boundary's_specific_resistance_fOhm_m2": {"r²SCAN": 0.858, "PBEsol": 0.817, "LAK": 0.91}, "added_resistance_fOhm_m2": {"r²SCAN": 0.207, "PBEsol": 0.182, "LAK": 0.247}, "added_as_percent_of_the_clean": {"r²SCAN": 24, "PBEsol": 22, "LAK": 27}, "agreement": "All 3 methods with a value have it raise the resistance, by 22% to 27%.", "in_r²SCAN": {"guest's_neighbours_within_1.25_times_its_shortest_bonds_A": {"Mo": [2.79, 3.02, 3.02, 3.08, 3.08, 3.19, 3.2, 3.22, 3.22, 3.22, 3.22, 3.28, 3.28, 3.28, 3.28]}, "widening_over_the_clean_boundary_A": 0.09, "grains'_slide_from_the_start_A": 0.1, "largest_change_in_a_distance_under_3.5_A_from_the_start_A": 0.08, "guest's_Bader_charge_e": 1.57}, "notes_on_the_results": {"doubts": ["In r²SCAN and PBEsol and LAK this cell or the clean one lacks the second, refined self-consistent run, so their difference is less sure.", "In the transmission's longer slab r²SCAN leaves a force of 0.16 eV/Å on a relaxed atom."]}}], "the_boundary": {"about": "In r²SCAN, for the clean boundary in the periodic bicrystal. A bond joins atoms within 3.8 Å. An atom is disturbed if its neighbours lie, as a root mean square, over a tenth of the shortest bond from their places in either grain.", "lattice_constants_A": [3.151, 3.151, 3.151], "energy_J_m2": 2.032, "excess_volume_A3_per_A2": 0.28, "repeat's_area_A2": 32.9, "the_boundary's_plane_is": "no mirror or glide plane", "disturbed_atoms_per_nm2": 27.3, "net_bonds_missing_per_nm2": 12.1, "shortest_distances_A": {"bicrystal": {"Mo–Mo": 2.47}, "bulk": {"Mo–Mo": 2.73}}}, "structure_at_3.04_guests_per_nm2": {"guest's_place_among_the_atoms_between_counted_from_0": 20, "repeat_in_the_plane_A": [[4.4559, 0.0, 0.0], [-2.2279, 7.3892, 0.0]], "lower_crystal": {"fills_the_heights_below_A": 3.887, "vectors_A": [[-4.4559, 0.0, 0.0], [-2.2279, -7.3892, 0.0], [0.0, -2.687, 0.475]], "atoms_A": [["Mo", 1.115, 3.753, 6.974]]}, "atoms_between_A": [["Mo", 1.115, 5.095, 4.114], ["Mo", 1.115, 2.404, 4.6], ["Mo", -1.113, 7.102, 5.07], ["Mo", -1.113, 4.417, 5.553], ["Mo", 3.343, 1.733, 6.01], ["Mo", 1.115, 6.429, 6.5], ["Mo", 1.115, 3.743, 6.973], ["Mo", 1.115, 1.06, 7.461], ["Mo", -1.113, 5.75, 7.927], ["Mo", 3.343, 3.082, 8.4], ["Mo", 3.343, 0.402, 8.853], ["Mo", 1.115, 5.075, 9.371], ["Mo", 1.115, 2.435, 9.813], ["Mo", -1.113, 7.067, 10.28], ["Mo", -1.113, 4.389, 10.871], ["Mo", 3.343, 1.759, 11.187], ["Mo", 1.115, 6.374, 11.601], ["Mo", 1.115, 3.742, 12.343], ["Mo", 1.115, 1.04, 12.49], ["Mo", 3.342, 0.3, 13.805], ["Mg", -1.113, 5.648, 13.805], ["Mo", 3.342, 2.86, 13.806], ["Mo", 1.115, 1.045, 15.118], ["Mo", 1.115, 3.743, 15.272], ["Mo", 1.114, 6.374, 16.009], ["Mo", 3.343, 1.758, 16.424], ["Mo", -1.113, 4.39, 16.743], ["Mo", -1.113, 7.067, 17.331], ["Mo", 1.115, 2.434, 17.794], ["Mo", 1.115, 5.073, 18.242], ["Mo", 3.343, 0.402, 18.756], ["Mo", 3.343, 3.082, 19.213], ["Mo", -1.113, 5.751, 19.683], ["Mo", 1.115, 1.057, 20.155], ["Mo", 1.115, 3.741, 20.631], ["Mo", 1.115, 6.425, 21.116], ["Mo", 3.343, 1.73, 21.601], ["Mo", -1.113, 4.415, 22.06], ["Mo", -1.113, 7.101, 22.542], ["Mo", 1.115, 2.403, 23.018]], "upper_crystal": {"fills_the_heights_above_A": 23.249, "vectors_A": [[4.4559, 0.0, 0.0], [2.2279, 7.3892, 0.0], [0.0, 2.687, 0.475]], "atoms_A": [["Mo", 1.115, 3.748, 20.637]]}}, "run_times": ["r²SCAN relaxation between two leads, in our DFT code (70 atoms): 14 s on one H200.", "r²SCAN relaxation of a bicrystal and its third vector, in our DFT code (168 atoms): 31 s on one H100.", "r²SCAN relaxation of a bicrystal and its third vector, in our DFT code (168 atoms): 177 s on 32 vCPUs (AMD EPYC).", "r²SCAN relaxation between two leads, in our DFT code, 2 runs (70 to 210 atoms): 126 to 1,813 s each on 32 vCPUs (AMD EPYC 9755, Intel Xeon).", "r²SCAN transmission in our DFT code (312 atoms): 806 s on one H100.", "PBEsol transmission in our DFT code (312 atoms): 814 s on one H100.", "LAK transmission in our DFT code (312 atoms): 1,639 s on one H100.", "r²SCAN transmission in our DFT code, 2 runs (104 atoms): 1,095 to 1,622 s each on 32 vCPUs (AMD EPYC, Intel Xeon).", "PBEsol transmission in our DFT code, 2 runs (104 atoms): 923 to 1,150 s each on 32 vCPUs (AMD EPYC, AMD EPYC 9755).", "LAK transmission in our DFT code, 2 runs (104 atoms): 2,989 to 3,170 s each on 32 vCPUs (AMD EPYC, Intel Xeon).", "r²SCAN relaxation of a bicrystal and its third vector, in our DFT code, 2 runs (56 atoms): 43 to 201 s each on 16 vCPUs (AMD EPYC, Intel Xeon)."]}